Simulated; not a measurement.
{"formula": "Cu3PSe4", "space_group": "Pmn2_1", "property": "electronic permittivity and Born charges", "method": {"name": "HSE06 perturbation theory, with the ions held, on the structure from r²SCAN", "program": "dft", "known_error": "In our tests of HSE06 on 19 crystals without moments, the electronic permittivity was typically 2% from the measured one, and at worst 35% too low."}, "notes": ["The structure's stability wasn't tested in HSE06.", "The remaining notes are on the crystal's structure and ground state.", "r²SCAN puts Cu's and Ag's filled d levels too high, so such a compound's gap is typically 0.6 to 1.1 eV too narrow, and can close."], "caution": "Some of these results are doubtful; see the notes after them.", "structure": {"cell": {"a": 7.675, "b": 6.667, "c": 6.377}, "sites": [["Cu", "2a", 0, 0.1538, 0], ["Cu", "4b", 0.2465, 0.3242, 0.4897], ["P", "2a", 0, 0.8275, 0.4989], ["Se", "2a", 0, 0.1453, 0.6231], ["Se", "2a", 0, 0.8214, 0.1424], ["Se", "4b", 0.2427, 0.6639, 0.6168]], "relaxed_in": "r²SCAN", "starting_structure": "a measured one from the Crystallography Open Database"}, "values": {"electronic_permittivity": null, "refractive_index": null, "principal_refractive_indices": null, "birefringence": null, "reflectance_below_the_gap": null, "electronic_polarisability_Å3_per_formula_unit": null, "electronic_permittivity_tensor": null, "born_charges_e": null}, "ground_state": {"method": "r²SCAN", "program": "dft", "energy_above_hull_meV_per_atom": 0, "magnetic_order": "none"}, "notes_on_the_results": {"notes": ["The numbers that follow are only as calculated, and are too unsure to count as results. The response to a field didn't converge with the k-points of our usual mesh, and no finer one was run.", "Electronic permittivity ε∞, with the ions held: 8.48 along a, 8.76 along b and 8.73 along c, with a mean of 8.66. Well below the gap and above the vibrations, the mean gives a refractive index of 2.943, and the birefringence is 0.047.", "Born charges in e, as means over directions: Cu1 +0.83, Cu2 +0.79, P +1.94 (principal values +1.62, +2.06 and +2.14), Se1 −1.06 (principal values −1.62, −0.99 and −0.56), Se2 −1.03 (principal values −1.38, −1.03 and −0.67), Se3 −1.13 (principal values −1.70, −1.01 and −0.68).", "Where the gap without exact exchange is narrow or closed, as it is here, HSE06's electronic permittivity can be far off."]}, "run_times": {"this_property": ["HSE06 single point (16 atoms, 36 k-points): 91 s on 16 vCPUs (AMD EPYC).", "HSE06 DFPT permittivity and Born charges with their ground state (16 atoms, 36 k-points): 29 min on 16 vCPUs (AMD EPYC).", "Together these used 8.1 vCPU-hours."]}}